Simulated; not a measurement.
{"what": "the Al 2p, Ti 2p and O 1s XPS lines at a defect", "defect": "a vacancy of O", "place": "2.1 Å from the electrode's outer plane at interface 2", "stack": "amorphous Al₂O₃ between TiN(001) electrodes with 5.2 more O per nm²", "series": ["XPS lines: A vacancy of O, in a stack of amorphous Al₂O₃ between TiN(001) electrodes with 5.2 more O per nm², by its depth", "XPS lines: A vacancy of O at the interface, for amorphous Al₂O₃ between electrodes, by the electrode"], "model": "The clean cell has 312 atoms and an area of 116 Å², with sides of 10.8 and 10.8 Å. It repeats the electrode and the oxide with no vacuum, so it's a shorted capacitor with two interfaces, whose outer planes of metal are 18.9 Å apart. The electrode is 5 atomic planes of rock-salt TiN(001). It has r²SCAN's lattice. The oxide has 6 O atoms beyond its formula for each interface. So thin a glass lies partly in layers along the electrodes. The learned potential PET-MAD melted the oxide and cooled it over 19 ps to its bulk's density, with springs that kept the electrode whole and the layers from mixing. r²SCAN took the lowest of 3 such stacks, tried 14 local disturbances on it (none of the last round lowered it by over 0.06 eV), and relaxed its atoms and period. It is one model, and a real interface has many structures. A barrier comes from a straight line through the oxide's inner potentials, extended towards the metal, though in a glass they can bend. ", "method": "XPS binding energies by ΔSCF in VASP 6.6.1, with plane waves to 420 eV and PAW potentials, in the meta-GGA r²SCAN, the meta-GGA LAK and the GGA PBEsol, each self-consistent. A binding energy is the total energy with one core electron taken from one atom, less the ground state's, with the atoms held. The valence electrons relax about the hole. The hole is spherical and has no spin, and the other core electrons are frozen, so there are no multiplets, spin–orbit splittings, satellites or widths. The structures were relaxed beforehand in our DFT code's r²SCAN. The runs have the one k-point (¼, ¼, 0), 0.2 eV of Gaussian smearing and no spin. The electron goes to the Fermi level, so the cell stays neutral. The hole's periodic images are removed by this study's own model of a Gaussian charge between grounded plates, with the oxide's calculated optical permittivity. The metal's electrons screen the hole, partly on its own atom, whose gain is counted in the bands within about 1 eV of the Fermi level. Holes are made only in the metal and within about 5.5 Å of it, since in so small a cell a further one and its images can pull the oxide's conduction band down to the Fermi level. The defect has the lowest form that a search found near its site, from starts that were built by rule or proposed by learned potentials. It's named as it was built, and its bonds show what it became. Only a few of the added and near atoms have a hole. Most near ones were picked for a bond to an added atom or for the largest change of their potential in our DFT code, so they aren't typical. The Fermi level sets its charge. Its own images are removed by that model too, with the static permittivity and a charge that is fitted to the far atoms' levels. The PAW files are Al_GW, N, O and Ti_sv. Where mixing didn't settle, a run went on by direct minimisation, and any error from FEXCP is that first try's.", "known_errors": "Against measurements, this study's HSE06 values (r²SCAN's at metals) were off on average by 0.32 eV (28.4%) in 55 shifts of atoms at interfaces or defects (with the right sign in 50 of the 51 of 0.3 eV or more), 0.33 eV (12.1%) in 16 shifts between layers (with the right sign in 16 of the 16 of 0.3 eV or more) and 0.42 eV (42% of a typical shift of 1 eV) in 38 lines counted from another element's or from a metal's Fermi level. Our marks are 25% with nine right signs in ten for each of the first two groups, and 0.5 eV for the third. By those, the first misses. Without GeO₂'s values, whose miss led us to change Ge's PAW file, the first group was 0.29 eV (26.6%) off, and the first misses. 49 more measured values have no calculated one. A measured peak's assignment to a bonding is itself often inferred, and some were measured on another shell, as Ga's and Ge's 3d. Of the shifts in the first two groups, O's 12 were 0.50 eV (32.1%) off. As a test of the frozen core, HSE06's shifts between gas molecules were set against all-electron ΔSCF in PySCF: Al 2p was, on average over 2 shifts, 0.15 eV (12%) off; Ti 2p was, in one shift, 0.29 eV (7%) too large; O 1s was, on average over 15 shifts, 0.02 eV (1%) off. The oxide's binding energies include this model's interface dipole, and are probably too high: against 18 measurements, such stacks' barriers for electrons in our DFT code's HSE06 were 0.8 eV off on average (25%) with oxidised interfaces and 1.3 eV (42%) with stoichiometric ones, mostly too low. In r²SCAN, in two stacks on Ru, a 4 × 4 mesh of k-points lowered the metal's line by 0.12 to 0.13 eV, which can be most of a metal atom's shift, and six of the oxide's by up to 0.06 eV (6% of a shift of 1 eV). In four stacks, twice the area moved eight of the oxide's lines by −0.07 to +0.12 eV. It raised most those whose hole draws part of an electron into the oxide, as happens where the barrier is low. ", "conventions": "A shift is positive where the binding energy is higher, and counts from a layer's mean line in the clean stack: Al 2p and O 1s from that of the amorphous Al₂O₃ and Ti 2p from that of the electrode. A mean line is that of the layer's regular inner atoms, with their mean initial state and the mean screening of up to three of them. In the oxide they are those 3 to 5.5 Å from the metal, which screens them more than it would a thick film, and so unevenly that this zero is uncertain by a few tenths of an eV. A shift's initial-state part is that of the core's Kohn–Sham level in the ground state, and its final-state part is the rest, which comes from how the hole is screened. Each binding energy is calculated as a difference from the same line in a gas, and put on an absolute scale by the measured Al 2p at 79.33 eV in Al(C₅H₇O₂)₃ (as given in Schaaf, Lawrence Berkeley Laboratory preprint LBL-4176, 1975, on an old scale that is probably about 0.2 eV low), Ti 2p₃/₂ at 465.4 eV in TiCl₄ (as given in Kahk, Faraday Discuss., 236, 364, 2022) and O 1s at 539.9 eV in H₂O (as given in Huang, J. Chem. Theory Comput., 20, 7990, 2024). A shift uses no measured value. Bader charges are our DFT code's, in r²SCAN, without the hole. Atoms keep their numbers in the clean stack. A depth counts from the plane that divides two layers, which an interface's own atoms can lie on either side of. Added atoms follow the last. A change is an atom's binding energy with the defect, less its own in the clean stack. Places in Å count from the defect's centre, with z across the layers.", "mean_lines_of_the_clean_stack": [{"line": "Ti 2p", "layer": "electrode", "inner_atoms": 13, "of_which_a_hole_counts_in_the_mean": 1, "shift_eV": "the zero", "Ti 2p₃/₂ binding energy from the Fermi level, eV": {"r²SCAN": 455.04, "LAK": 454.91, "PBEsol": 455.49}, "standard_deviation_of_their_initial_state_shifts_in_PBEsol_eV": 0.03}, {"line": "Al 2p", "layer": "amorphous Al₂O₃", "inner_atoms": 20, "of_which_a_hole_counts_in_the_mean": 3, "shift_eV": "the zero", "Al 2p binding energy from the Fermi level, eV": {"r²SCAN": 74.41, "LAK": 74.45, "PBEsol": 74.41}, "standard_deviation_of_their_initial_state_shifts_in_PBEsol_eV": 0.33, "part of the line that is screening by the other layers, in the continuum model, eV": -0.52}, {"line": "O 1s", "layer": "amorphous Al₂O₃", "inner_atoms": 29, "of_which_a_hole_counts_in_the_mean": 3, "shift_eV": "the zero", "O 1s binding energy from the Fermi level, eV": {"r²SCAN": 530.75, "LAK": 530.79, "PBEsol": 530.82}, "standard_deviation_of_their_initial_state_shifts_in_PBEsol_eV": 0.58, "part of the line that is screening by the other layers, in the continuum model, eV": -0.48}], "the_same_atoms_in_the_clean_stack": [{"atom": "Al291", "place": "3.1 Å into the amorphous Al₂O₃ from the electrode's outer plane at interface 2", "bonds_angstrom": {"O285": 1.758, "O311": 1.77, "O171": 1.793, "O307": 1.832}, "bader_charge": 2.58, "Al 2p shift, eV": {"r²SCAN": -0.08, "LAK": -0.1, "PBEsol": -0.06}, "parts_of_PBEsol's_shift_eV": {"initial_state": 0.18, "final_state": -0.24}, "Al 2p binding energy from the Fermi level, eV": {"r²SCAN": 74.32, "LAK": 74.35, "PBEsol": 74.35}, "its_gain_of_electrons_with_the_hole_in_r²SCAN": 0.0}, {"atom": "Ti19", "place": "0.3 Å outside the electrode's outer plane at interface 2", "bonds_angstrom": {"O311": 1.766, "N7": 2.136, "N8": 2.144, "N1": 2.154, "N16": 2.173, "N37": 2.487}, "bader_charge": 2.06, "Ti 2p shift, eV": {"r²SCAN": 1.03, "LAK": 1.06, "PBEsol": 0.9}, "parts_of_PBEsol's_shift_eV": {"initial_state": 0.49, "final_state": 0.41}, "Ti 2p₃/₂ binding energy from the Fermi level, eV": {"r²SCAN": 456.06, "LAK": 455.97, "PBEsol": 456.39}}, {"atom": "O167", "place": "5.3 Å into the amorphous Al₂O₃ from the electrode's outer plane at interface 2", "bonds_angstrom": {"Al158": 1.765, "Al271": 1.811, "Al300": 1.909}, "bond_angles_degrees": [96, 123, 124], "bader_charge": -1.73, "O 1s shift, eV": {"r²SCAN": 0.68, "LAK": 0.67, "PBEsol": 0.67}, "parts_of_PBEsol's_shift_eV": {"initial_state": 0.49, "final_state": 0.18}, "O 1s binding energy from the Fermi level, eV": {"r²SCAN": 531.43, "LAK": 531.45, "PBEsol": 531.5}, "its_gain_of_electrons_with_the_hole_in_r²SCAN": 0.0}], "with_the_defect": [{"place": "2.1 Å into the amorphous Al₂O₃ from the electrode's outer plane at interface 2", "new_bonds_angstrom": {"O167–Al291": 1.98}, "atoms_with_a_hole": [{"atom": "Al291", "which": "2.1 Å from the defect's centre", "place": "3.6 Å into the amorphous Al₂O₃ from the electrode's outer plane at interface 2", "bonds_angstrom": {"O285": 1.728, "O171": 1.751, "O307": 1.79, "O167": 1.976}, "bader_charge": 2.57, "Al 2p shift, eV": {"r²SCAN": 0.89, "LAK": 0.85, "PBEsol": 0.82}, "parts_of_PBEsol's_shift_eV": {"initial_state": 1.24, "final_state": -0.42}, "Al 2p binding energy from the Fermi level, eV": {"r²SCAN": 75.29, "LAK": 75.3, "PBEsol": 75.23}, "its_gain_of_electrons_with_the_hole_in_r²SCAN": 0.18, "change_eV": {"r²SCAN": 0.97, "LAK": 0.95, "PBEsol": 0.88}, "parts_of_PBEsol's_change_eV": {"initial_state": 1.06, "final_state": -0.18}}, {"atom": "Ti19", "which": "2.3 Å from the defect's centre", "place": "0.3 Å into the electrode from the electrode's outer plane at interface 2", "bonds_angstrom": {"N37": 1.93, "N7": 2.082, "N1": 2.086, "N8": 2.111, "N16": 2.14}, "bader_charge": 1.88, "Ti 2p shift, eV": {"r²SCAN": 0.27, "LAK": 0.28, "PBEsol": 0.19}, "parts_of_PBEsol's_shift_eV": {"initial_state": 0.12, "final_state": 0.07}, "Ti 2p₃/₂ binding energy from the Fermi level, eV": {"r²SCAN": 455.3, "LAK": 455.2, "PBEsol": 455.68}, "change_eV": {"r²SCAN": -0.76, "LAK": -0.77, "PBEsol": -0.71}, "parts_of_PBEsol's_change_eV": {"initial_state": -0.36, "final_state": -0.35}}, {"atom": "O167", "which": "2.9 Å from the defect's centre", "place": "5.0 Å into the amorphous Al₂O₃ from the electrode's outer plane at interface 2", "bonds_angstrom": {"Al158": 1.841, "Al271": 1.901, "Al291": 1.976, "Al300": 2.183}, "bader_charge": -1.74, "O 1s shift, eV": {"r²SCAN": 1.82, "LAK": 1.79, "PBEsol": 1.7}, "parts_of_PBEsol's_shift_eV": {"initial_state": 1.8, "final_state": -0.1}, "O 1s binding energy from the Fermi level, eV": {"r²SCAN": 532.57, "LAK": 532.57, "PBEsol": 532.52}, "its_gain_of_electrons_with_the_hole_in_r²SCAN": 0.01, "change_eV": {"r²SCAN": 1.14, "LAK": 1.12, "PBEsol": 1.02}, "parts_of_PBEsol's_change_eV": {"initial_state": 1.3, "final_state": -0.28}}], "near_atoms_angstrom": {"O285": [-1.61, 1.11, 0.14], "Al291": [-1.2, 0.76, -1.5], "Ti19": [0.19, -0.18, 2.33], "N8": [-0.2, 1.89, 2.23], "O167": [-0.03, 0.08, -2.94], "N16": [-1.9, -0.63, 2.24], "O182": [-1.46, -2.71, 0.13], "O307": [-2.5, -0.45, -1.76], "O133": [1.72, 2.59, -0.02], "N7": [2.22, 0.26, 2.21], "O214": [1.24, -2.15, -1.94], "Ti20": [-2.22, 1.37, 1.81], "N1": [0.58, -2.23, 2.25], "Al158": [1.67, -0.59, -2.7], "O309": [2.61, -1.89, 0.29], "O140": [2.59, 0.66, -1.88], "O171": [-0.8, 2.32, -2.19]}, "PBEsol's initial-state changes of the near atoms' lines, with no hole, eV": {"O285 1s": 0.43, "Al291 2p": 1.06, "Ti19 2p": -0.36, "N8 1s": 0.14, "O167 1s": 1.3, "N16 1s": 0.12, "O182 1s": 0.13, "O307 1s": 0.35, "O133 1s": 0.09, "N7 1s": 0.18, "O214 1s": 0.37, "Ti20 2p": 0.5, "N1 1s": 0.16, "Al158 2p": 0.58, "O309 1s": 0.05, "O140 1s": 0.29, "O171 1s": 0.4}}], "agreement_of_the_functionals_on_the_changes": {"margin": 0.1, "all methods": {"on_each_atom's_sign": {"agree": 3, "disagree": 0}, "on_each_pair's_order": {"agree": 3, "disagree": 0}}, "LAK against r²SCAN": {"on_each_atom's_sign": {"agree": 3, "disagree": 0}, "on_each_pair's_order": {"agree": 3, "disagree": 0}, "mean_difference": -0.0167, "mean_absolute_difference_as_percent_of_the_mean_size": 1.7, "mean_absolute_difference_in_changes_between_atoms_as_percent_of_their_mean_size": 0.5}, "PBEsol against r²SCAN": {"on_each_atom's_sign": {"agree": 3, "disagree": 0}, "on_each_pair's_order": {"agree": 3, "disagree": 0}, "mean_difference": -0.0533, "mean_absolute_difference_as_percent_of_the_mean_size": 9.1, "mean_absolute_difference_in_changes_between_atoms_as_percent_of_their_mean_size": 8.9}}, "median minutes for one hole on 32 CPUs, with each functional starting from the last one's orbitals": {"PBEsol": 9.1, "r²SCAN": 6.8, "LAK": 4.7}, "run_times": ["single points of the ground state in VASP, in PBEsol, then r²SCAN, then LAK, 2 runs (311 to 312 atoms): 1,322 to 2,122 s each on 32 vCPUs (AMD EPYC).", "single points with a core hole in VASP, in PBEsol, then r²SCAN, then LAK, 13 runs (311 to 312 atoms): 826 to 1,904 s each on 32 vCPUs (AMD EPYC, Intel Xeon)."]}